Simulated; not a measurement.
{"formula": "K2Ta4O11", "space_group": "R-3c", "property": "electric field gradients and quadrupole couplings", "method": {"name": "r²SCAN", "program": "dft", "known_error": "In our tests on 74 crystals, 83 quadrupole couplings of various elements lay typically 10% from the measured ones, and within 25% four times in five, though small ones can be far off."}, "notes": ["The gradients are for atoms at rest. Vzz is the tensor's principal value of largest size. A coupling is the size of eQVzz/h, for the isotope's tabulated quadrupole moment Q (Stone, IAEA, INDC(NDS)-0833, 2021). A site's number counts its element's sites in the structure's order.", "Spin–orbit coupling is left out, which can move the gradients at and beside Ta. In our tests it moved some heavy elements' by next to nothing, and Bi's in Bi₂Se₃ by over half.", "The remaining notes are on the crystal's structure and ground state.", "In a wide-gap oxide of Ti, V, Nb, Ta, Mo or W, the gap in r²SCAN is typically 0 to 15% below the measured edge of absorption, by our tests.", "With spin–orbit coupling a gap in r²SCAN is usually too narrow, so it needn't be nearer the real one than the gap without."], "caution": "Some of these results are doubtful; see the notes after them.", "structure": {"cell": {"a": 6.284, "c": 36.95}, "sites": [["K", "12c", 0, 0, 0.174], ["Ta", "6b", 0, 0, 0], ["Ta", "18e", 0.3653, 0, 0.25], ["O", "12c", 0, 0, 0.0936], ["O", "18e", 0.7551, 0, 0.25], ["O", "36f", 0.0387, 0.2717, 0.5316]], "relaxed_in": "r²SCAN", "starting_structure": "a calculated one from the Materials Project"}, "values": {"sites": {"K": {"Vzz_1e21_V_per_m2": 0.64, "asymmetry": 0.0, "Vzz_axis": "along c (towards a neighbouring O)", "isotope": "39K", "quadrupole_coupling_size_MHz": 0.931, "highest_NQR_line_MHz": 0.465}, "Ta1": {"Vzz_1e21_V_per_m2": -7.81, "asymmetry": 0.0, "isotope": "181Ta", "quadrupole_coupling_size_MHz": 599, "highest_NQR_line_MHz": 128}, "Ta2": {"Vzz_1e21_V_per_m2": 35.6, "asymmetry": 0.59, "isotope": "181Ta", "quadrupole_coupling_size_MHz": 2731, "highest_NQR_line_MHz": 564}, "O1": {"Vzz_1e21_V_per_m2": -3.03, "asymmetry": 0.0, "isotope": "17O", "quadrupole_coupling_size_MHz": 1.87, "highest_NQR_line_MHz": 0.562}, "O2": {"Vzz_1e21_V_per_m2": 3.21, "asymmetry": 0.29, "isotope": "17O", "quadrupole_coupling_size_MHz": 1.99, "highest_NQR_line_MHz": 0.586}, "O3": {"Vzz_1e21_V_per_m2": -1.86, "asymmetry": 0.87, "isotope": "17O", "quadrupole_coupling_size_MHz": 1.15, "highest_NQR_line_MHz": 0.312}}}, "ground_state": {"method": "r²SCAN", "program": "dft", "energy_above_hull_meV_per_atom": 0, "magnetic_order": "none"}, "notes_on_the_results": {"notes": ["Where the asymmetry is near 1, Vzz's sign and axis say little.", "The remaining notes are on the crystal's structure and ground state.", "The ground state's band edges weren't searched for again with spin–orbit coupling, so its gap with that may be too wide."]}, "run_times": {"this_property": ["r²SCAN single point with electric field gradients (34 atoms, 100 k-points): 10 s on 16 vCPUs (AMD EPYC)."]}}